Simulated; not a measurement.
{"reaction": "[Sc(H₃SiO₄)(H₂O)₅]²⁺ ⇌ [Sc(H₃SiO₄)(OH)(H₂O)₄]⁺ + H⁺", "what": "Loss of a proton from Sc(III) with 1 × silicate, at a net charge of +2", "ligand": {"name": "silicate", "as_a_neutral_molecule": "H₄SiO₄", "SMILES_without_its_movable_protons,_and_with_its_donors_numbered": "[O-:1][Si]([O-:2])([O-:3])[O-:4]"}, "about": "An equilibrium in water at 25 °C and infinite dilution, of the sort that decides what wet etches, cleans and polishes dissolve and keep in solution. A complex here has one central atom, and is given in its lowest form found, with whatever number of bound waters that has. Ions and ligands are crossed to fill series, so many of these species would really precipitate, polymerise or react further, or form too slowly to be seen, and none of that is considered.", "series": ["Loss of a proton from M(III) with 1 × silicate, at a net charge of +2", "Loss of a proton from Sc(III) with 1 × L, at a net charge of +2", "Loss of a proton from Sc(III) with n × silicate, at a net charge of +3 − n", "Loss of a proton from Sc(III) with 1 × silicate, at a net charge of q"], "method": {"solvent": "There are two models of the water, both inside a continuum. The fuller one gives each solute 12 explicit outer waters, beyond any that are bound to its centre. The other has no outer waters. The continuum has no hydrogen bonds, and hydrates small or highly charged ions too weakly, so without outer waters a reaction that neutralises charge is often too favourable by many powers of ten.", "structures": "The learned potential OrbMol-v2, with a cheap continuum and corrections from DFT, searched the number of bound waters, the donors, the protons' places, the shape and the conformation. The lowest forms were then relaxed in B3LYP-D4 by PySCF, in C-PCM water with SMD's radii, with def2-SVP on H to F, def2-TZVP on heavier atoms (less the main groups' f functions), and diffuse functions on N, chalcogens and halogens. They were ranked by their free energy in ωB97M-V, the main method, less 8 kJ/mol for each bound water, which is our estimate of its gain from outer waters. The lowest was given outer waters, as were any close second and any likely form with one or two more bound waters, which may last only among outer ones. The lowest of those was then taken, by that method and the potential's vibrations, or by DFT's own where those were in doubt. It's used in every method. The model with no outer waters uses the form from which that cluster was begun, which needn't be its own lowest. Except under its clusters, a species is described below as it is with no outer waters.", "outer_waters": "The learned potential searched about 250 arrangements of the outer waters on that form, and B3LYP-D4 relaxed the whole of the likeliest cluster in which the solute keeps its protons and ligands. Its vibrations are from one-sided differences of DFT's forces, less the potential's estimate of their anharmonic error. A solute X has the chemical potential of X(H₂O)₁₂, less that of (H₂O)₁₂ at a twelfth of the liquid's concentration. One minimum so stands for the liquid's many arrangements. Bound waters may come off as it relaxes, which leaves more than 12 outer ones, and those further ones are subtracted at water's own chemical potential. The solute's conformation isn't searched again among the waters, so it may keep an inner hydrogen bond that they would really open. A free ligand, or an ion with only water's ligands, usually has the mean of two or three independent searches. Any CCSD(T) value with outer waters is ωB97M-V's, plus what CCSD(T) changes in the reaction without them, in which each proton is for this counted as H₃O⁺ less H₂O. There is none if a species has another form among the waters.", "free_energies": "All methods share the terms for nuclear motion: a rigid rotor with B3LYP-D4's unscaled harmonic vibrations, from differences of its forces, with Grimme's free-rotor entropy for modes under about 100 cm⁻¹. Small imaginary wavenumbers, which waters' nearly free turns often give, count as real. The terms include the spin's multiplicity and the symmetry number, which for a complex and its clusters is that of its donors on the nearest ideal polyhedron, halved if it's chiral and its ligand isn't. A linear complex has the whole molecule's, if that is larger. Other forms, conformers and orbital degeneracy aren't counted. Solutes are at 1 mol/L, and water is the pure liquid.", "energies": "Final energies are single points by PySCF, in the def2-TZVPD basis with density fitting, in SMD's continuum of water at 25 °C, with SMD18's radii for Br and I and at least 2 Å for each metal. Elements past Kr have def2's scalar-relativistic core potentials, and there is no other relativity, no spin–orbit coupling and no counterpoise correction. The second continuum is C-PCM, with 1.2 times the van der Waals radii (1.32 Å for H, and at least 2.4 Å for metals) and no surface tensions. The values in a vacuum are on the same structures. There most ions with two or more negative charges don't bind their last electrons, which only the basis holds in. CCSD(T) is a composite estimate of its basis limit in a vacuum, with ωB97M-V's solvation energy added: Hartree–Fock in quadruple zeta, MP2's correlation extrapolated from triple and quadruple zeta (both by PySCF), and Psi4's DLPNO-CCSD(T) less its local MP2 in triple zeta, with its normal cut-offs, but for a tight one on pairs and looser ones on triples. The bases are jun-cc-pV(n+d)Z for H, B to F and Al to Cl, cc-pwCVnZ for the d block, and aug-cc-pwCVnZ less its highest diffuse shell for the heavier p block, with core potentials from Cu on. The d block's outer cores and the heavier p block's d shells are correlated, and other cores are frozen. On 14 small reactions of ours, the local approximation was 0.014 eV (0.6% of their mean size) from canonical CCSD(T) on average, and at most 0.04 eV (3%), and bound every complex a little too weakly.", "water": "With outer waters, a water molecule's chemical potential is the step from (H₂O)₁₂ to (H₂O)₁₃, by the means of about 16 searches of each. Without them, it's that of one molecule in the continuum, at 55.34 mol/L.", "protons": "With outer waters, the proton's chemical potential is calculated, as the step from (H₂O)₁₂ to H⁺(H₂O)₁₂. Without them it isn't calculated: its hydration free energy is −1112.5 kJ/mol, which Tissandier and colleagues derived from measurements (as given by Kelly, Cramer and Truhlar, J. Phys. Chem. B 111, 408).", "properties": "Charges, spins and Wiberg's bond orders are of ωB97M-V's orbitals in SMD, in intrinsic atomic orbitals that are built on the free atoms' Hartree–Fock orbitals. The frontier levels are that calculation's too, where the lowest empty one is often a diffuse state, and the dipole is about the centre of mass.", "tests": "Of 464 species that were searched again with twice the starts, 13 came out over 14 kJ/mol lower with outer waters, which is 2.5 powers of ten in a constant, and 13 as much higher. The largest fall was 25 kJ/mol. Of 925 searches of outer waters on ions that had several, 1 ended over 25 kJ/mol above their middle one, or the lower of two. Such a stray is left out, but wouldn't be noticed in a complex with a ligand, which nearly always has only one. In 189 reactions with no outer waters, ωB97M-V/def2-QZVPPD was 2.9 kJ/mol from the main method on average (4.2% of their free energies' mean size). In 189 reactions with no outer waters, ωB97M-V by Psi4 was 0.9 kJ/mol from the main method on average (1.3% of their free energies' mean size).", "runs": "The runs below include those on rival forms, whose warnings needn't apply to the forms that are used."}, "doubts": ["Some of these results are doubtful; see the notes after them."], "results": [{"model": "with 12 outer waters", "equation": "[Sc(H₃SiO₄)(H₂O)₅]²⁺ ⇌ [Sc(H₃SiO₄)(OH)(H₂O)₄]⁺ + H⁺", "known_error": "Against 183 pKa values of complexes and oxoacids that were measured, or follow from measured constants, ωB97M-V's values with 12 outer waters were 1.6 powers of ten off on average (26% of their mean size), with a mean error of −0.3. The other methods' average misses were: PBE0-D3(BJ) 2.2, r²SCAN-D4 2.6, CCSD(T) 2.1 (on 81). Between like-charged cases that differ only in the ion or the ligand, the 1548 changes were off by 55% of their measured mean size, and 90% of the 1221 of a power of ten or more had the right sign. Within one oxidation state, the 563 changes were off by 80% of their measured mean size, and 85% of the 362 of a power of ten or more had the right sign. The check of ωB97M-V, whose marks were 2 powers of ten, 50% and 85%, was missed. For the 27 with this case's charges, the mean error was −0.4, with a standard deviation of 1.6. For the 4 with this ion, the mean error was −0.2. For the 2 with this ligand, the mean error was +1.0.", "scatter": "Independent searches of one solute's outer waters scatter by about 6 kJ/mol, which here is a standard deviation of about 1.4 in the value.", "pKa": {"ωB97M-V": 2.2, "PBE0-D3(BJ)": 1.0, "r²SCAN-D4": 0.3, "CCSD(T)": 2.7}, "agreement": "The 4 methods agree in sign, and span 2.4, or 109% of ωB97M-V's value. They share the structures and the model of the water, whose errors aren't in that spread."}, {"model": "with no outer waters", "equation": "[Sc(H₃SiO₄)(H₂O)₅]²⁺ ⇌ [Sc(H₃SiO₄)(OH)(H₂O)₄]⁺ + H⁺", "known_error": "Against 184 pKa values of complexes and oxoacids that were measured, or follow from measured constants, ωB97M-V's values with no outer waters were 3.7 powers of ten off on average (61% of their mean size), with a mean error of −1.6. The other methods' average misses were: PBE0-D3(BJ) 3.7, r²SCAN-D4 3.6, LC-ωPBE-D3(BJ) 3.8, CCSD(T) 4.3 (on 98). Between like-charged cases that differ only in the ion or the ligand, the 1583 changes were off by 91% of their measured mean size, and 87% of the 1256 of a power of ten or more had the right sign. Within one oxidation state, the 564 changes were off by 118% of their measured mean size, and 85% of the 363 of a power of ten or more had the right sign. The check of ωB97M-V, whose marks were 2 powers of ten, 50% and 85%, was missed. For the 27 with this case's charges, the mean error was −3.1, with a standard deviation of 2.6. For the 4 with this ion, the mean error was −1.9. For the 2 with this ligand, the mean error was +2.7.", "pKa": {"ωB97M-V": 2.0, "PBE0-D3(BJ)": 4.5, "r²SCAN-D4": 2.8, "LC-ωPBE-D3(BJ)": 4.9, "CCSD(T)": 4.1}, "agreement": "The 5 methods agree in sign, and span 2.9, or 145% of ωB97M-V's value. They share the structures and the model of the water, whose errors aren't in that spread.", "in_another_continuum": {"ωB97M-V in C-PCM": -1.7}}], "free_energy's_parts_kJ_per_mol": {"ωB97M-V energy in a vacuum": 652.3, "ωB97M-V SMD solvation": 521.1, "the protons' cited hydration": -1112.5, "B3LYP-D4 nuclear motion, with spin and symmetry": -49.4, "total with no outer waters": 11.4, "ωB97M-V change to the model with outer waters": 1.2, "total with 12 outer waters": 12.6}, "species": [{"species": "[Sc(H₃SiO₄)(H₂O)₅]²⁺", "spin": "singlet", "coordination_number": 6, "shape": "octahedral", "opposite_each_other": ["H₂O and H₂O", "H₂O and H₂O", "H₂O and O of H₃SiO₄"], "bonds_to_the_centre": [{"donor": "O of H₃SiO₄", "B3LYP-D4_lengths_Å": [1.937], "ωB97M-V_bond_orders": [0.78]}, {"donor": "H₂O", "B3LYP-D4_lengths_Å": [2.157, 2.161, 2.166, 2.168, 2.2], "ωB97M-V_bond_orders": [0.37, 0.37, 0.36, 0.36, 0.33]}], "ωB97M-V_charges_e": {"Sc": 1.48, "H₃SiO₄": -0.45, "H₂O, on average": 0.2}, "the_ligands'_movable_protons_are_on": {"O": 3}, "most_positive_proton": {"on": "O", "ωB97M-V_charge_e": 0.449, "B3LYP-D4_bond_length_Å": 0.972}, "ωB97M-V_levels_eV": {"highest filled": -11.287, "lowest empty": 0.272}, "ωB97M-V_dipole_D": 22.45, "ωB97M-V_SMD_solvation_energy_kJ_per_mol": -958.2, "CCSD_T1_diagnostic": 0.013, "B3LYP-D4_zero_point_energy_kJ_per_mol": 441.0, "symmetry_number": 4, "searched": {"relaxations by the learned potential": 220, "constitutions ranked by DFT": 18, "forms that DFT began to relax": 9}, "other_forms": [{"form": "[Sc(H₃SiO₄)(H₂O)₆]²⁺", "spin": "singlet", "shape": "capped trigonal prismatic", "donors": {"O of H₃SiO₄": 1, "H₂O": 6}, "the_ligands'_movable_protons_are_on": {"O": 3}, "free_energy_above_it_with_no_outer_waters_kJ_per_mol": {"ωB97M-V": 10.6, "PBE0-D3(BJ)": 15.7, "r²SCAN-D4": 7.2, "LC-ωPBE-D3(BJ)": 18.8}}, {"form": "[Sc(H₃SiO₄)(H₂O)₇]²⁺", "spin": "singlet", "shape": "dodecahedral", "donors": {"O of H₃SiO₄": 1, "H₂O": 7}, "the_ligands'_movable_protons_are_on": {"O": 3}, "free_energy_above_it_with_no_outer_waters_kJ_per_mol": {"ωB97M-V": 30.1, "PBE0-D3(BJ)": 41.4, "r²SCAN-D4": 25.4, "LC-ωPBE-D3(BJ)": 45.1}}], "B3LYP-D4_harmonic_wavenumbers_cm⁻¹": "41i 26i 31 68 75 87 93 104 107 114 126 134 146 155 162 174 186 193 203 220 230 237 249 251 270 323 326 341 346 368 382 396 400 416 485 502 512 527 544 590 738 777 795 837 863 897 939 1000 1565 1566 1567 1572 1591 3361 3743 3744 3746 3748 3802 3811 3815 3818 3821 3822 3823 3824", "B3LYP-D4_atoms_Å": "Sc 0.000 0.000 0.000; O 0.048 -0.025 1.936; Si -0.038 0.830 3.293; O 1.363 0.898 4.141; O -0.511 2.336 2.783; O -1.066 0.224 4.415; O 0.482 -2.090 -0.259; O 0.136 0.250 -2.181; O -2.056 -0.602 -0.335; O -0.763 2.014 0.131; O 2.067 0.638 -0.101; H 2.158 1.215 3.687; H -0.637 3.056 3.418; H -1.990 0.080 4.162; H 0.811 -2.461 -1.094; H 0.844 -2.636 0.458; H -0.651 0.268 -2.749; H 0.825 0.758 -2.640; H -2.748 0.041 -0.562; H -2.285 -1.435 -0.780; H -0.573 2.714 -0.513; H -0.726 2.403 1.041; H 2.503 1.017 0.680; H 2.458 1.069 -0.879", "forms_compared_with_outer_waters": {"about": "Each is from its own search, and as DFT left it. Their free energies are by ωB97M-V and the learned potential's vibrations, and are unsure by about 10 kJ/mol. ", "forms": [{"form": "[Sc(H₃SiO₄)(H₂O)₅]²⁺", "spin": "singlet", "shape": "octahedral", "donors": {"O of H₃SiO₄": 1, "H₂O": 5}, "the_ligands'_movable_protons_are_on": {"O": 3}, "free_energy_kJ_per_mol": 0}, {"form": "[Sc(H₃SiO₄)(H₂O)₆]²⁺", "spin": "singlet", "shape": "pentagonal bipyramidal", "donors": {"O of H₃SiO₄": 1, "H₂O": 6}, "the_ligands'_movable_protons_are_on": {"O": 3}, "free_energy_kJ_per_mol": 4}, {"form": "[Sc(H₃SiO₄)(H₂O)₆]²⁺", "spin": "singlet", "shape": "capped octahedral", "donors": {"O of H₃SiO₄": 1, "H₂O": 6}, "the_ligands'_movable_protons_are_on": {"O": 3}, "free_energy_kJ_per_mol": 13}]}, "its_clusters_with_outer_waters": [{"hydrogen_bonds_given_to_the_outer_waters": 11, "hydrogen_bonds_taken_from_them": 4, "ωB97M-V_charge_on_them_e": 0.75, "B3LYP-D4_bonds_to_the_centre_Å": {"O of H₃SiO₄": [1.956], "H₂O": [2.135, 2.141, 2.176, 2.187, 2.248]}, "ωB97M-V_chemical_potential_less_that_with_no_outer_waters_kJ_per_mol": -29.5}], "the_first_cluster's_B3LYP-D4_atoms_Å": "Sc 0.000 0.000 0.000; O -0.153 -0.190 1.941; Si -0.404 0.560 3.337; O 0.949 0.680 4.254; O -0.978 2.070 2.942; O -1.456 -0.201 4.344; O 0.802 -1.948 -0.347; O 0.263 0.544 -2.165; O -1.879 -0.821 -0.616; O -1.008 1.914 0.233; O 1.973 0.929 0.165; H 1.707 1.095 3.782; H -1.571 2.548 3.584; H -2.324 -0.449 3.993; H 0.923 -2.186 -1.297; H 1.579 -2.310 0.173; H -0.541 0.958 -2.583; H 0.980 1.205 -2.308; H -2.592 -0.161 -0.823; H -1.918 -1.539 -1.310; H -0.795 2.699 -0.334; H -1.091 2.197 1.174; H 2.247 1.302 1.051; H 2.138 1.640 -0.507; O 2.006 2.638 -1.905; H 1.246 3.265 -1.852; H 2.710 3.074 -2.407; O -2.547 3.330 4.697; H -2.352 4.279 4.761; H -3.489 3.287 4.470; O 0.718 -2.042 -3.061; H 0.662 -1.062 -2.993; H 1.373 -2.241 -3.746; O -6.208 1.339 -0.675; H -6.578 2.228 -0.553; H -6.496 0.845 0.109; O -1.863 -2.754 -2.459; H -2.487 -2.608 -3.187; H -0.970 -2.600 -2.845; O 2.677 1.962 2.521; H 2.210 2.838 2.485; H 3.620 2.152 2.642; O -1.845 1.920 -3.106; H -2.603 1.691 -2.513; H -2.178 1.888 -4.015; O -0.452 3.779 -1.628; H -0.768 4.694 -1.604; H -0.996 3.310 -2.304; O -3.514 1.251 -1.079; H -4.483 1.317 -0.891; H -3.046 1.766 -0.397; O 0.961 4.044 2.393; H 0.828 4.317 1.472; H 0.222 3.423 2.578; O 2.896 -2.758 1.041; H 3.534 -2.094 0.676; H 3.245 -3.625 0.783; O 4.298 -0.671 -0.015; H 3.499 -0.102 -0.053; H 4.545 -0.819 -0.940"}, {"species": "[Sc(H₃SiO₄)(OH)(H₂O)₄]⁺", "spin": "singlet", "coordination_number": 6, "shape": "octahedral", "opposite_each_other": ["H₂O and H₂O", "H₂O and O of H₃SiO₄", "H₂O and OH"], "bonds_to_the_centre": [{"donor": "O of H₃SiO₄", "B3LYP-D4_lengths_Å": [1.985], "ωB97M-V_bond_orders": [0.67]}, {"donor": "OH", "B3LYP-D4_lengths_Å": [1.944], "ωB97M-V_bond_orders": [0.83]}, {"donor": "H₂O", "B3LYP-D4_lengths_Å": [2.205, 2.207, 2.242, 2.262], "ωB97M-V_bond_orders": [0.33, 0.33, 0.29, 0.27]}], "ωB97M-V_charges_e": {"Sc": 1.38, "H₃SiO₄": -0.52, "OH": -0.51, "H₂O, on average": 0.16}, "the_ligands'_movable_protons_are_on": {"O": 3}, "most_positive_proton": {"on": "O", "ωB97M-V_charge_e": 0.441, "B3LYP-D4_bond_length_Å": 0.971}, "ωB97M-V_levels_eV": {"highest filled": -10.903, "lowest empty": 0.363}, "ωB97M-V_dipole_D": 20.13, "ωB97M-V_SMD_solvation_energy_kJ_per_mol": -437.2, "CCSD_T1_diagnostic": 0.0137, "B3LYP-D4_zero_point_energy_kJ_per_mol": 409.8, "symmetry_number": 1, "searched": {"relaxations by the learned potential": 220, "constitutions ranked by DFT": 30, "forms that DFT began to relax": 9}, "other_forms": [{"form": "[Sc(H₃SiO₄)(OH)(H₂O)₅]⁺", "spin": "singlet", "shape": "pentagonal bipyramidal", "donors": {"O of H₃SiO₄": 1, "H₂O": 5, "OH": 1}, "the_ligands'_movable_protons_are_on": {"O": 3}, "free_energy_above_it_with_no_outer_waters_kJ_per_mol": {"ωB97M-V": 16.4, "PBE0-D3(BJ)": 20.9, "r²SCAN-D4": 12.4, "LC-ωPBE-D3(BJ)": 23.7}}, {"form": "[Sc(H₃SiO₄)(OH)(H₂O)₆]⁺", "spin": "singlet", "shape": "dodecahedral", "donors": {"O of H₃SiO₄": 1, "H₂O": 6, "OH": 1}, "the_ligands'_movable_protons_are_on": {"O": 3}, "free_energy_above_it_with_no_outer_waters_kJ_per_mol": {"ωB97M-V": 40.1, "PBE0-D3(BJ)": 50.2, "r²SCAN-D4": 34.1, "LC-ωPBE-D3(BJ)": 54.0}}], "B3LYP-D4_harmonic_wavenumbers_cm⁻¹": "147i 26 29 59 83 95 111 120 132 132 148 151 157 165 181 200 207 214 217 230 246 251 265 292 305 315 320 331 344 367 372 382 403 460 490 505 529 574 580 742 782 806 812 862 886 916 1036 1566 1570 1582 1592 3389 3752 3752 3757 3806 3809 3811 3816 3829 3831 3834 3838", "B3LYP-D4_atoms_Å": "Sc 0.000 0.000 0.000; O 0.553 0.878 1.692; Si 0.115 1.343 3.150; O -1.465 0.847 3.311; O 0.213 2.960 3.445; O 1.083 0.646 4.279; O 0.984 -1.675 0.076; O -1.099 -0.787 -1.788; O -1.090 1.885 -0.611; O -1.835 -0.604 1.068; O 1.535 0.920 -1.288; H -0.698 -1.507 -2.301; H -1.946 0.990 4.140; H -1.581 1.950 -1.446; H 1.072 -2.358 -0.602; H 2.141 0.364 -1.804; H -2.691 -0.584 0.613; H 1.034 0.962 5.193; H -1.555 -0.218 -2.429; H -0.371 3.552 2.947; H 1.339 1.698 -1.834; H -1.946 -0.133 1.931; H -1.650 2.308 0.059", "forms_compared_with_outer_waters": {"about": "Each is from its own search, and as DFT left it. Their free energies are by ωB97M-V and the learned potential's vibrations, and are unsure by about 10 kJ/mol. ", "forms": [{"form": "[Sc(H₃SiO₄)(OH)(H₂O)₄]⁺", "spin": "singlet", "shape": "octahedral", "donors": {"O of H₃SiO₄": 1, "OH": 1, "H₂O": 4}, "the_ligands'_movable_protons_are_on": {"O": 3}, "free_energy_kJ_per_mol": 0}, {"form": "[Sc(H₃SiO₄)(OH)(H₂O)₅]⁺", "spin": "singlet", "shape": "capped octahedral", "donors": {"O of H₃SiO₄": 1, "H₂O": 5, "OH": 1}, "the_ligands'_movable_protons_are_on": {"O": 3}, "free_energy_kJ_per_mol": 17}, {"form": "[Sc(H₃SiO₄)(OH)(H₂O)₅]⁺", "spin": "singlet", "shape": "capped trigonal prismatic", "donors": {"O of H₃SiO₄": 1, "H₂O": 5, "OH": 1}, "the_ligands'_movable_protons_are_on": {"O": 3}, "free_energy_kJ_per_mol": 35}]}, "its_clusters_with_outer_waters": [{"hydrogen_bonds_given_to_the_outer_waters": 11, "hydrogen_bonds_taken_from_them": 5, "ωB97M-V_charge_on_them_e": 0.54, "B3LYP-D4_bonds_to_the_centre_Å": {"O of H₃SiO₄": [1.953], "OH": [2.025], "H₂O": [2.178, 2.2, 2.237, 2.263]}, "ωB97M-V_chemical_potential_less_that_with_no_outer_waters_kJ_per_mol": -35.4}], "the_first_cluster's_B3LYP-D4_atoms_Å": "Sc 0.000 0.000 0.000; O 0.617 1.069 1.514; Si 0.788 1.754 2.945; O -0.396 1.272 4.001; O 0.673 3.394 2.845; O 2.227 1.359 3.634; O 1.418 -1.422 0.263; O -0.790 -1.087 -1.789; O -1.755 1.391 -0.325; O -1.448 -1.190 1.151; O 1.100 1.231 -1.420; H -0.054 -1.452 -2.351; H -0.553 0.297 4.025; H -2.590 1.013 0.042; H 1.355 -2.259 -0.219; H 1.881 0.804 -1.856; H -2.378 -0.869 1.132; H 3.018 1.407 3.032; H -1.333 -0.515 -2.375; H -0.036 3.681 2.224; H 0.656 1.772 -2.127; H -1.215 -1.336 2.106; H -1.645 2.269 0.139; O -0.605 -1.451 3.698; H 0.353 -1.664 3.517; H -0.929 -2.116 4.323; O -2.512 6.020 0.176; H -3.453 6.164 0.361; H -2.444 6.068 -0.791; O -0.098 2.668 -3.367; H -0.908 2.115 -3.461; H 0.375 2.578 -4.208; O 3.199 -0.112 -2.478; H 3.658 -0.299 -1.619; H 3.851 0.309 -3.059; O -2.214 0.973 -2.999; H -2.229 1.278 -2.062; H -3.131 1.006 -3.311; O -1.544 3.622 1.156; H -1.923 4.466 0.813; H -2.130 3.329 1.895; O 1.959 -1.672 2.933; H 2.263 -0.783 3.191; H 1.786 -1.609 1.957; O -3.873 0.060 0.789; H -4.346 0.468 1.531; H -4.559 -0.338 0.229; O 3.915 -0.596 0.082; H 4.503 -1.342 0.274; H 2.978 -0.950 0.192; O 4.316 1.395 1.931; H 4.360 2.225 1.434; H 4.171 0.692 1.248; O 1.334 -2.047 -3.135; H 2.051 -1.386 -2.992; H 1.251 -2.134 -4.096; O -2.782 2.557 3.375; H -3.473 1.894 3.222; H -1.990 2.041 3.659"}], "notes_on_the_results": {"doubts": ["[Sc(H₃SiO₄)(OH)(H₂O)₄]⁺: It has an imaginary wavenumber of 147i cm⁻¹, which was counted as real, so it may not be a minimum."]}, "run_times": ["a search by a learned potential (OrbMol-v2, with a cheap continuum), with single points and forces by B3LYP-D4 in C-PCM water in PySCF, 2 runs (29 to 30 atoms): 452 to 731 s each on 16 vCPUs (AMD EPYC).", "relaxation of the likeliest forms by B3LYP-D4 in C-PCM water, in PySCF, 2 runs (29 to 30 atoms): 888 to 1,483 s each on 16 vCPUs (AMD EPYC).", "a search by a learned potential (OrbMol-v2, with a cheap continuum), with single points by B3LYP-D4 in C-PCM water in PySCF (3 atoms): 18 s on 8 vCPUs (AMD EPYC).", "relaxation of the likeliest forms by B3LYP-D4 in C-PCM water, in PySCF (3 atoms): 17 s on 4 vCPUs (AMD EPYC).", "vibrations by B3LYP-D4 in C-PCM water, in PySCF (3 atoms): 5 s on 4 vCPUs (AMD EPYC).", "def2-TZVPD single points in PySCF, in four functionals in SMD water, and in ωB97M-V also in C-PCM and a vacuum, 4 runs (3 to 24 atoms): 11 to 876 s each on 4 vCPUs (AMD EPYC).", "def2-TZVPD single points in PySCF, in four functionals in SMD water, and in ωB97M-V also in C-PCM and a vacuum, 5 runs (26 to 30 atoms): 680 to 920 s each on 8 vCPUs (AMD EPYC, Intel Xeon).", "vibrations by B3LYP-D4 in C-PCM water, in PySCF, 6 runs (23 to 30 atoms): 894 to 1,774 s each on 16 vCPUs (AMD EPYC, Intel Xeon).", "a search for forms with more bound waters by a learned potential (OrbMol-v2, with a cheap continuum), with single points by B3LYP-D4 in C-PCM water in PySCF, 2 runs (29 to 30 atoms): 100 to 123 s each on 8 vCPUs (AMD EPYC).", "a search of outer waters by a learned potential (OrbMol-v2, with a cheap continuum), 7 runs (59 to 66 atoms): 788 to 1,814 s each on 32 vCPUs (AMD EPYC, Intel Xeon).", "relaxation with outer waters by B3LYP-D4 in C-PCM water, in PySCF, 6 runs (60 to 66 atoms): 917 to 2,176 s each on 32 vCPUs (AMD EPYC).", "def2-TZVPD single points in PySCF, in three functionals in SMD water, 7 runs (59 to 66 atoms): 1,010 to 2,050 s each on 32 vCPUs (AMD EPYC).", "vibrations with outer waters by B3LYP-D4 in C-PCM water, in PySCF, 6 runs (59 to 60 atoms): 1,900 to 5,675 s each on 32 vCPUs (AMD EPYC, Intel Xeon).", "relaxation of the likeliest forms by B3LYP-D4 in C-PCM water, in PySCF (23 atoms): 263 s on 8 vCPUs (AMD EPYC).", "relaxation with outer waters by B3LYP-D4 in C-PCM water, in PySCF (59 atoms): 1,650 s on 16 vCPUs (AMD EPYC)."]}